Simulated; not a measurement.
{"reaction": "SnCl(NH2)3 → Sn(NH2)3 + Cl", "what": "Loss of Cl from triamidochlorotin as a radical, in the gas", "ligands": {"NH2": "amido"}, "about": "Each species is calculated as one uncharged molecule in vacuum, in its lowest form found, whatever its form in a real solid, liquid or vapour. Molecules are chosen to fill series, and some have never been made.", "series": ["Loss of Cl from MCl(NH2)3 as a radical, in the gas", "Loss of X from Sn(NH2)3X as a radical, in the gas", "Loss of Cl from SnClZ3 as a radical, in the gas", "Loss of Cl from SnClₙ(NH2)₄₋ₙ as a radical, in the gas"], "method": {"program": "The DFT code, in Gaussian basis sets, with all electrons and scalar relativity (X2C).", "structures": "Shapes, conformers and spins were searched with the learned potential OrbMol-v2. The lowest few of each spin were then relaxed in PBE0-D3(BJ), which also gave the harmonic vibrations. That used x2c-TZVPPall on C and H, and the energies' basis on other atoms.", "energies": "Single points on those structures, each with a search for lower electronic states, in x2c-TZVPPall (quadruple zeta from K on) with added diffuse functions, and with no counterpoise correction. Open shells are unrestricted, and so is a singlet where that lowers it. Each species has the spin that is lowest in ωB97M-V, which is the main method. ωB97M(2) is a double hybrid.", "CCSD(T)": "On restricted Hartree–Fock orbitals, in x2c-TZVPPall, plus MP2's change on going to x2c-QZVPPall with added diffuse functions. Hf to Hg instead have cc-pwCVTZ-PP and cc-pwCVQZ-PP, with core potentials. The valence is correlated, with any shells just under it, and the rest is frozen. It isn't extrapolated to a complete basis.", "thermal_terms": "An ideal gas at 1 bar, of rigid rotors with PBE0-D3(BJ)'s unscaled harmonic vibrations. The entropy of modes under about 100 cm⁻¹ is damped by Grimme's formula. Only one conformer counts, so entropies and free energies of floppy molecules are rough. All the methods share these terms, and the spin–orbit shift.", "charges_and_bond_orders": "Intrinsic charges and spin populations come from the DFT code's own form of intrinsic atomic orbitals, and bond orders are Wiberg–Mayer indices in similar orbitals.", "spin_orbit_coupling": "Its shift is that of self-consistent two-component PBE0, in a triple-zeta basis with spin–orbit core potentials on heavy atoms. A light degenerate radical has its first-order lowering instead, and a free F, Cl or Br atom has its hydride's shift plus that lowering (an atom's from the DFT code's built-in PBE atom)."}, "check_against_measurements": "On 36 measured main-group bond enthalpies (nearly all to H, halogens or alkyls, and none of them to Ga or In), ωB97M-V is off by a mean of 10 kJ/mol (3.1%), and passes the marks that were set beforehand. Its changes between like molecules are 18% off, and 40 of the 40 clear ones have the right sign. The other methods' mean errors are PBE0-D3(BJ) 4.7% on 39, r²SCAN-D4 5.4% on 39, ωB97M(2) 3.3%, CCSD(T) 3.3% on 38. Cases that the two ωB97M functionals were probably fitted to don't count for those.", "check_of_the_search": "Of 139 random reactions that were searched again, with 2.5 times the effort and other random starts, 0 of 263 species and 2 of 32 saddles came out over 4 kJ/mol lower. The largest fall in a barrier was 41 kJ/mol (13%). The reaction enthalpies moved by a mean of 0.1 kJ/mol (0.04%). That leaves out 1 whose repeat hadn't ended.", "products_less_reactants": {"enthalpy_at_298_K_kJ_per_mol": {"ωB97M-V": 384.8, "PBE0-D3(BJ)": 376.1, "r²SCAN-D4": 368.7, "ωB97M(2)": 385.2, "CCSD(T)": 379.3}, "agreement": "The 5 values agree on its sign. They span 16 kJ/mol, or 4% of ωB97M-V's.", "its_parts_kJ_per_mol": {"ωB97M-V electronic energy": 392.9, "spin–orbit shift": -3.8, "PBE0-D3(BJ) zero-point energy": -5.8, "heating to 298 K": 1.5}, "PBE0-D3(BJ)_entropy_at_298_K_J_per_mol_K": 129, "ωB97M-V_Gibbs_energy_at_1_bar_kJ_per_mol": {"298 K": 346, "500 K": 319, "700 K": 291}, "D3(BJ)_dispersion's_part_of_PBE0's_value_kJ_per_mol": 6.0}, "the_broken_bond_in_PBE0-D3(BJ)": {"ligand": "Cl", "distances_Å": {"Sn–Cl": 2.356}, "bond_order": 0.73, "relaxed_force_constant_N_per_m": 191, "ligand's_intrinsic_charge_e": -0.44, "ligand's_Bader_charge_e": -0.63, "electronic_energy_to_part_the_unrelaxed_fragments_kJ_per_mol": 397, "their_relaxation_afterwards_kJ_per_mol": {"the rest": -14, "the ligand": 0}}, "ceilings_on_the_rate": {"method": "A rough ceiling, as no path was searched: the equilibrium constant, times the rate at which the two products would rejoin if every collision of hard spheres 5 Å across did so, and at most kT/h. A barrier to rejoining, a change of spin or the need to line up makes the real rate lower, perhaps by powers of ten. It's the forward rate alone, in the high-pressure limit, so a small molecule at a reactor's pressure can be far slower, and a surface far faster. The rates aren't checked against measurements, and an error of 10 kJ/mol changes one 8-fold at 300 °C. The methods share their entropies, whose error can be tenfold too, and isn't in the spread.", "200 °C": {"log10_of_the_rate_per_s": {"ωB97M-V": -25.8, "PBE0-D3(BJ)": -24.8, "r²SCAN-D4": -24.0, "ωB97M(2)": -25.8, "CCSD(T)": -25.1}, "spread_across_methods_in_powers_of_ten": 1.8, "in_ωB97M-V": {"set_by": "the products' parting", "ΔH_kJ_per_mol": 385, "log10_of_the_prefactor_of_exp(−ΔH/RT)_per_s": 16.7}}, "300 °C": {"log10_of_the_rate_per_s": {"ωB97M-V": -18.3, "PBE0-D3(BJ)": -17.5, "r²SCAN-D4": -16.9, "ωB97M(2)": -18.4, "CCSD(T)": -17.8}, "spread_across_methods_in_powers_of_ten": 1.5, "in_ωB97M-V": {"set_by": "the products' parting", "ΔH_kJ_per_mol": 385, "log10_of_the_prefactor_of_exp(−ΔH/RT)_per_s": 16.8}}, "400 °C": {"log10_of_the_rate_per_s": {"ωB97M-V": -13.1, "PBE0-D3(BJ)": -12.4, "r²SCAN-D4": -11.9, "ωB97M(2)": -13.1, "CCSD(T)": -12.7}, "spread_across_methods_in_powers_of_ten": 1.3, "in_ωB97M-V": {"set_by": "the products' parting", "ΔH_kJ_per_mol": 385, "log10_of_the_prefactor_of_exp(−ΔH/RT)_per_s": 16.8}}}, "species": [{"species": "SnCl(NH2)3", "name": "triamidochlorotin", "formula": "H6ClN3Sn", "spin": "singlet", "starts_relaxed": {"by the learned potential": 32, "by DFT, until clearly higher": 2}, "in_PBE0-D3(BJ)": {"bonds_to_the_centre": [{"ligand": "Cl", "count": 1, "distances_Å": {"Sn–Cl": 2.356}, "bond_order": 0.73, "relaxed_force_constant_N_per_m": 191, "ligand's_intrinsic_charge_e": -0.44}, {"ligand": "NH2", "count": 3, "distances_Å": {"Sn–N": 2.009}, "bond_order": 0.85, "relaxed_force_constant_N_per_m": 279, "ligand's_intrinsic_charge_e": -0.36}], "angles_degrees": {"Cl–Sn–N": [109, 110, 111], "N–Sn–N": [109, 110]}, "centre's_charge_e": {"intrinsic": 1.51, "Bader": 2.14}, "dipole_moment_D": 0.46, "highest_filled_level_eV": -7.79, "orbital_gap_eV": 6.6, "zero_point_energy_kJ_per_mol": 203.5, "entropy_at_298_K_J_per_mol_K": 396, "strongest_harmonic_infrared_bands_[cm⁻¹,km/mol]": [[350, 56], [557, 391], [652, 133], [1561, 58], [3647, 61]], "atoms_Å": "Sn 0.000 0.000 0.000; Cl 0.371 -0.740 2.205; N -1.818 -0.614 -0.594; H -2.221 -1.312 0.017; H -2.472 0.155 -0.662; N 0.100 2.005 -0.077; H 0.969 2.326 -0.485; H -0.007 2.451 0.824; N 1.383 -0.759 -1.243; H 1.044 -1.578 -1.731; H 2.249 -1.006 -0.783"}}, {"species": "Sn(NH2)3", "name": "triamidotin", "formula": "H6N3Sn", "spin": "doublet", "⟨S²⟩_in_ωB97M-V": 0.758, "starts_relaxed": {"by the learned potential": 32, "by DFT, until clearly higher": 1}, "in_PBE0-D3(BJ)": {"bonds_to_the_centre": [{"ligand": "NH2", "count": 3, "distances_Å": {"Sn–N": 2.049}, "bond_order": 0.9, "relaxed_force_constant_N_per_m": 229, "ligand's_intrinsic_charge_e": -0.35}], "angles_degrees": {"N–Sn–N": [102]}, "centre's_charge_e": {"intrinsic": 1.05, "Bader": 1.49}, "centre's_intrinsic_spin_population": 0.5, "dipole_moment_D": 2.13, "highest_filled_level_eV": -5.59, "orbital_gap_eV": 2.64, "zero_point_energy_kJ_per_mol": 197.7, "entropy_at_298_K_J_per_mol_K": 360, "strongest_harmonic_infrared_bands_[cm⁻¹,km/mol]": [[522, 143], [538, 77], [616, 84], [624, 161], [1552, 78]], "atoms_Å": "Sn 0.000 0.000 0.000; N 0.830 1.448 -1.190; H 1.823 1.349 -1.354; H 0.374 1.498 -2.094; N -0.260 0.990 1.775; H 0.408 1.744 1.884; H -0.202 0.408 2.600; N -1.914 -0.113 -0.720; H -2.598 -0.089 0.028; H -2.112 -0.926 -1.289"}}, {"species": "Cl", "name": "chlorine atom", "formula": "Cl", "smiles": "[Cl]", "spin": "doublet", "⟨S²⟩_in_ωB97M-V": 0.752}], "run_times": ["search over shapes, conformers and spins, with the learned potential OrbMol-v2, 2 runs (10 to 11 atoms): 67 to 121 s each on 4 vCPUs (AMD EPYC).", "PBE0-D3(BJ) relaxations and vibrations, in the DFT code, 3 runs (1 to 11 atoms): 5 to 195 s each on 4 vCPUs (AMD EPYC, Intel Xeon).", "single points in four functionals, with PBE0's charges and bond orders, in the DFT code, 3 runs (1 to 11 atoms): 7 to 108 s each on 4 vCPUs (AMD EPYC, Intel Xeon).", "PBE0 single points without and with spin–orbit coupling, in the DFT code, 3 runs (2 to 11 atoms): 3 to 50 s each on 4 vCPUs (AMD EPYC).", "CCSD(T) in a triple-zeta basis, and MP2 in a quadruple-zeta one, in the DFT code, 2 runs (10 to 11 atoms): 59 to 93 s each on 16 vCPUs (AMD EPYC).", "CCSD(T) in a triple-zeta basis, and MP2 in a quadruple-zeta one, in the DFT code (1 atoms): 4 s on 4 vCPUs (AMD EPYC).", "PBE0-D3(BJ) single points of the two unrelaxed fragments, in the DFT code (10 atoms): 9 s on 4 vCPUs (AMD EPYC)."]}